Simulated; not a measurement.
{"material": "amorphous Al₆₀Hf₄₀ oxide", "family": "amorphous high-κ oxides", "design": {"base": "Hf", "second": "Al", "second_percent": 60, "third": null, "third_percent": 0, "fourth": null, "fourth_percent": 0, "nitrogen": 0}, "nominal_atomic_percent": {"Al": 22.22, "Hf": 14.81, "O": 62.96}, "method": "One cell of this glass, which learned potentials quenched from the melt and DFT then relaxed. One cell's values scatter about the glass's. Springs kept the hot anions from pairing. So fast a quench leaves more disorder than a real glass has, and the composition may really crystallise or unmix. VASP then calculated the cells in r²SCAN+rVV10 at one k-point, without spin. A cell counts as relaxed if no force is over 0.15 eV/Å. A learned potential proposes how the ions follow a strain or a field, and directions in which it slides are pinned. That can leave one cell's modulus a fifth too high. The moduli are Voigt's averages, an upper bound. Neighbours are counted within 1.32 times the cation's usual distance to its three nearest anions, and their means are over the cations. The mean bond length averages each kind of bond's median. The formation energy is from the elements' crystals and molecules, whose runs had their own cutoff and k-meshes, with no correction. The electrons' responses are plain r²SCAN's. The spectrum is of independent electrons on a finer mesh, with the empty bands raised by HSE06's shift. Tauc's line is fitted where α is 30,000 to 200,000 per cm, and no gap is given where it ends well below the cells' lowest transitions. The index is at 633 nm, from ε∞ in a finite field, with that spectrum's dispersion.", "check_against_measurements": {"summary": "Against measurements on dense films and bulk glasses of oxides and oxynitrides, this method's mean error, and its root-mean-square error in a change, were: density 1% low and 5% (45 cases); Young's modulus 18% low and 21% (29 cases); index 1% high and 3% (34 cases); dielectric constant κ 3% low and 37% (76 cases); Tauc gap 13% low and 23% (31 cases, and 1 with no value). Over amorphous materials of all sorts, they were 1% high and 2% for 50 bond lengths, and 1% high and 13% for 53 coordination numbers. No formation energy or thermal conductivity was compared.", "properties": {"density": {"bar": "met", "least_change_taken_as_resolved": "12%"}, "Young's modulus": {"bar": "missed, with an error in a change of 21% (23% among films), against a bar of 11% and 64% for predicting no change", "least_change_taken_as_resolved": "26%"}, "refractive index": {"bar": "missed, with an error in a change of 4.1% among films, against a bar of 3.5% and 19% for predicting no change", "least_change_taken_as_resolved": "7%"}, "dielectric constant κ": {"bar": "missed, with an error in a change of 37% (45% among films), against a bar of 15% and 90% for predicting no change", "least_change_taken_as_resolved": "57%"}, "Tauc gap": {"bar": "missed, with an error in a change of 23%, against a bar of 9% and 39% for predicting no change", "least_change_taken_as_resolved": "26%"}, "mean bond length": {"bar": "missed, with an error in a change of 2.7% among films, against a bar of 2% and 22% for predicting no change", "least_change_taken_as_resolved": "4%"}, "mean coordination number": {"bar": "missed, with an error in a change of 13% (15% among films), against a bar of 10% and 69% for predicting no change", "least_change_taken_as_resolved": "17%"}}}, "atoms_in_the_cell": {"Al": 22, "Hf": 15, "O": 63}, "density_g_per_cm3": 6.34, "youngs_modulus_gpa": 152.077, "mean_coordination": 5.378, "mean_bond_length_angstrom": 1.957, "formation_energy_ev_per_atom": -3.434, "bulk_modulus_gpa": 137.984, "shear_modulus_gpa": 57.766, "failures": [], "structure_from_the_learned_potential": {"cubic_cell_side_angstrom": 10.415, "positions_angstrom": {"Al": [[7.522, 9.445, 8.465], [6.567, 3.85, 6.075], [0.742, 2.93, 7.91], [5.573, 6.346, 4.119], [8.201, 1.827, 6.946], [4.753, 9.355, 6.953], [5.782, 4.193, 2.072], [3.137, 5.089, 3.803], [8.328, 4.424, 3.61], [7.22, 1.61, 3.667], [2.299, 2.135, 3.96], [4.996, 9.04, 0.067], [2.414, 8.428, 8.268], [4.535, 1.342, 1.936], [5.084, 1.233, 5.471], [2.538, 7.39, 5.202], [9.91, 0.537, 3.926], [4.928, 5.625, 9.972], [2.007, 0.099, 5.573], [3.308, 3.362, 6.326], [2.111, 5.113, 8.615], [4.55, 6.11, 6.931]], "Hf": [[2.46, 3.217, 0.713], [10.369, 8.193, 4.265], [0.864, 10.058, 0.759], [5.694, 9.214, 3.446], [7.991, 9.977, 1.207], [3.227, 0.851, 8.659], [7.451, 7.245, 6.508], [8.98, 2.665, 1.281], [7.974, 6.626, 1.628], [10.182, 7.48, 9.476], [2.928, 7.162, 1.582], [0.483, 5.323, 2.254], [7.457, 4.915, 9.036], [6.433, 2.069, 9.444], [9.954, 5.352, 5.959]], "O": [[3.435, 4.822, 7.392], [3.82, 6.16, 5.161], [9.019, 1.918, 3.306], [7.502, 10.307, 3.171], [1.585, 6.832, 8.509], [7.111, 3.237, 2.803], [7.217, 3.214, 7.604], [9.444, 8.725, 0.445], [4.473, 7.326, 0.251], [2.495, 4.687, 2.162], [10.41, 9.775, 2.692], [4.843, 0.747, 7.309], [9.554, 9.738, 5.141], [9.872, 2.095, 7.183], [0.949, 1.23, 4.624], [3.911, 9.273, 9.015], [8.945, 7.06, 5.288], [6.309, 5.404, 0.787], [5.709, 6.237, 8.429], [2.385, 2.316, 7.463], [4.906, 10.018, 1.591], [8.644, 6.235, 10.104], [2.779, 1.717, 2.338], [1.034, 6.569, 0.717], [10.166, 4.696, 4.078], [8.484, 5.665, 7.449], [4.663, 1.296, 9.955], [0.548, 3.291, 1.506], [9.669, 7.038, 2.696], [5.652, 3.903, 9.381], [4.893, 9.801, 5.233], [4.649, 3.04, 1.372], [6.365, 8.781, 7.333], [6.704, 9.389, 10.021], [1.311, 3.678, 9.435], [6.069, 5.616, 5.998], [2.282, 9.959, 7.225], [3.26, 5.039, 10.1], [5.402, 1.25, 3.548], [2.497, 3.729, 4.738], [7.656, 0.755, 8.26], [4.829, 4.877, 3.36], [1.948, 8.982, 4.718], [4.531, 7.544, 3.028], [6.398, 7.795, 4.808], [7.101, 1.592, 5.49], [3.275, 1.323, 5.197], [9.632, 0.872, 0.664], [4.996, 3.072, 5.864], [0.924, 6.877, 5.734], [1.11, 9.081, 9.398], [0.827, 4.56, 7.234], [7.158, 1.418, 0.841], [8.251, 3.322, 9.935], [2.0, 6.594, 3.459], [1.979, 1.198, 10.255], [7.147, 5.772, 3.298], [6.983, 8.277, 1.92], [2.387, 8.963, 1.477], [8.133, 4.095, 5.313], [3.659, 7.798, 6.928], [8.943, 4.691, 1.874], [8.77, 8.255, 8.096]]}}, "structure_relaxed_by_dft": {"cubic_cell_side_angstrom": 10.387, "positions_angstrom": {"Al": [[7.526, 9.412, 8.446], [6.546, 3.861, 6.06], [0.73, 2.907, 7.9], [5.559, 6.343, 4.115], [8.168, 1.81, 6.92], [4.732, 9.359, 6.989], [5.773, 4.199, 2.072], [3.128, 5.092, 3.791], [8.314, 4.418, 3.603], [7.184, 1.605, 3.646], [2.32, 2.129, 3.911], [5.004, 8.978, 0.067], [2.414, 8.392, 8.241], [4.566, 1.33, 1.807], [5.093, 1.246, 5.469], [2.534, 7.383, 5.217], [9.881, 0.535, 3.92], [4.906, 5.575, 9.935], [2.025, 0.108, 5.545], [3.292, 3.323, 6.287], [2.103, 5.075, 8.576], [4.536, 6.092, 6.908]], "Hf": [[2.454, 3.211, 0.713], [10.344, 8.162, 4.256], [0.84, 10.029, 0.741], [5.668, 9.219, 3.452], [7.972, 9.949, 1.223], [3.203, 0.841, 8.669], [7.436, 7.244, 6.489], [8.954, 2.663, 1.286], [7.952, 6.608, 1.618], [10.174, 7.437, 9.45], [2.923, 7.163, 1.596], [0.486, 5.318, 2.249], [7.43, 4.895, 9.013], [6.398, 2.04, 9.412], [9.919, 5.328, 5.948]], "O": [[3.431, 4.791, 7.355], [3.805, 6.155, 5.143], [8.986, 1.911, 3.294], [7.49, 10.272, 3.187], [1.597, 6.8, 8.486], [7.092, 3.238, 2.804], [7.189, 3.199, 7.581], [9.426, 8.709, 0.416], [4.452, 7.278, 0.241], [2.501, 4.715, 2.137], [10.34, 9.749, 2.671], [4.868, 0.802, 7.363], [9.548, 9.718, 5.149], [9.84, 2.082, 7.149], [0.971, 1.217, 4.571], [3.925, 9.241, 8.985], [8.922, 7.027, 5.256], [6.293, 5.388, 0.774], [5.697, 6.205, 8.402], [2.383, 2.305, 7.469], [4.903, 9.943, 1.583], [8.626, 6.209, 10.071], [2.8, 1.696, 2.292], [1.02, 6.563, 0.701], [10.131, 4.691, 4.064], [8.461, 5.644, 7.428], [4.606, 1.287, 10.049], [0.556, 3.279, 1.538], [9.645, 7.028, 2.677], [5.619, 3.872, 9.346], [4.877, 9.803, 5.263], [4.632, 3.078, 1.374], [6.348, 8.769, 7.326], [6.702, 9.35, 9.997], [1.267, 3.671, 9.424], [6.056, 5.616, 5.974], [2.331, 9.934, 7.195], [3.245, 4.99, 10.047], [5.381, 1.226, 3.501], [2.488, 3.723, 4.703], [7.652, 0.751, 8.251], [4.818, 4.882, 3.351], [1.959, 8.966, 4.695], [4.507, 7.531, 3.024], [6.381, 7.796, 4.797], [7.066, 1.567, 5.473], [3.277, 1.362, 5.206], [9.589, 0.879, 0.655], [4.991, 3.078, 5.833], [0.92, 6.869, 5.742], [1.119, 9.063, 9.348], [0.84, 4.531, 7.204], [7.093, 1.397, 0.876], [8.177, 3.28, 9.921], [1.964, 6.592, 3.454], [1.928, 1.203, 10.212], [7.132, 5.765, 3.292], [6.96, 8.254, 1.932], [2.372, 8.962, 1.471], [8.114, 4.078, 5.303], [3.653, 7.77, 6.919], [8.915, 4.684, 1.859], [8.761, 8.225, 8.056]]}}, "run_times": ["melt and quench on the learned potential PET-MAD-S 1.6, 6 runs (97 to 100 atoms): 4,999 to 7,017 s each on 4 vCPUs (AMD EPYC).", "r²SCAN+rVV10 relaxation in VASP, 6 runs (97 to 100 atoms): 227 to 526 s each on 16 vCPUs (AMD EPYC, Intel Xeon).", "r²SCAN response to a field in VASP, 4 runs (97 to 100 atoms): 585 to 1,465 s each on 16 vCPUs (AMD EPYC, Intel Xeon).", "r²SCAN+rVV10 force constants in VASP, 4 runs (97 to 100 atoms): 423 to 806 s each on 16 vCPUs (AMD EPYC, Intel Xeon).", "r²SCAN+rVV10 elastic constants in VASP, 6 runs (97 to 100 atoms): 696 to 1,284 s each on 16 vCPUs (AMD EPYC, Intel Xeon).", "HSE06 levels in VASP, 4 runs (97 to 100 atoms): 119 to 216 s each on 16 vCPUs (AMD EPYC, Intel Xeon).", "r²SCAN optical spectrum in VASP, 4 runs (97 to 100 atoms): 352 to 1,046 s each on 16 vCPUs (AMD EPYC, Intel Xeon)."]}